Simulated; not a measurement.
{"formula": "AgCuS", "space_group": "Cmcm", "property": "dielectric response", "method": {"name": "r²SCAN perturbation theory, at 0 K", "program": "dft"}, "notes": ["In our tests on crystals that have gaps under 1.5 eV and no Pb or Bi, the electronic permittivity was up to 40% off.", "Our six compounds of Cu had electronic permittivities 15 to 38% too high.", "The indices and the reflectance, at normal incidence, hold well below the gap and above the vibrations, and the polarisability is by Clausius and Mossotti's relation. A single permittivity is a mean over directions, and the single index and the reflectance follow from the mean electronic permittivity. The principal indices are listed lowest first, and the birefringence is their spread.", "Tensors have x along a and y in the plane of a and b, and a Born tensor is that of the atom at its site's listed position, with a row for each direction of the field.", "The listed frequencies are harmonic, at Γ and transverse, with each degenerate set given once. Stability away from Γ wasn't calculated.", "The remaining notes are on the crystal's structure and ground state.", "r²SCAN puts Cu's and Ag's filled d levels too high, so such a compound's gap is typically 0.6 to 1.1 eV too narrow, and can close."], "caution": "Some of these results are doubtful; see the notes after them.", "values": {"static_permittivity": 12.7, "electronic_permittivity": 9.98, "ionic_permittivity": 2.76, "refractive_index": 3.16, "principal_refractive_indices": [2.934, 3.173, 3.357], "birefringence": 0.423, "reflectance_below_the_gap": 0.27, "electronic_polarisability_Å3_per_formula_unit": 9.84, "static_permittivity_tensor": [[12.7, 0, 0], [0, 14.4, 0], [0, 0, 11.1]], "electronic_permittivity_tensor": [[10.1, 0, 0], [0, 11.3, 0], [0, 0, 8.61]], "born_charges_e": [{"site": "Ag", "mean": 0.79, "tensor": [[0.49, 0, 0], [0, 0.8, 0.1], [0, 0.04, 1.06]]}, {"site": "Cu", "mean": 0.83, "tensor": [[1.1, 0, 0], [0, 1.34, 0], [0, 0, 0.05]]}, {"site": "S", "mean": -1.61, "tensor": [[-1.59, 0, 0], [0, -2.14, 0], [0, 0, -1.11]]}], "infrared_active_frequencies_cm-1": [34, 65, 66, 115, 155, 265, 288, 303], "permittivity_that_each_adds": [0.69, 0.29, 0.48, 0.0, 0.2, 0.4, 0.56, 0.15], "other_optical_frequencies_cm-1": [50, 53, 73, 91, 263, 270, 271], "highest_polar_longitudinal_frequency_cm-1": 311}, "structure": {"cell": {"a": 3.93, "b": 6.766, "c": 8.273}, "sites": [["Ag", "4a", 0, 0, 0], ["Cu", "4c", 0, 0.4709, 0.25], ["S", "4c", 0, 0.8071, 0.25]], "relaxed_in": "r²SCAN", "starting_structure": "a measured one from the Crystallography Open Database"}, "ground_state": {"method": "r²SCAN", "program": "dft", "energy_above_hull_meV_per_atom": 17, "magnetic_order": "none"}, "notes_on_the_results": {"notes": ["The k-mesh may be coarse for the vibrations. It wasn't refined further, since a small error in their forces would change the static permittivity by under 4%.", "The least direct gap is only 0.42 eV in r²SCAN, whose gaps are usually too narrow, so the electronic permittivity and the figures that grow with it may be too large. In our tests r²SCAN's ε∞ was 7% above measurement in GaAs, but 29% in Cu₂O, whose band edge has d states.", "Of the 2.76 that the ions add to the mean permittivity, 0.69 comes from the vibration at 34 cm⁻¹ (kinetic energy 96% Ag), 0.56 from that at 288 cm⁻¹ (74% S, 14% Ag and 12% Cu) and 0.48 from that at 66 cm⁻¹ (47% Ag, 32% Cu and 21% S). The polar vibrations' mean frequency, weighted by what each adds and taken over inverse squares, is 60 cm⁻¹.", "The lowest optical vibration's kinetic energy is 96% Ag, and the highest one's 74% S and 26% Ag.", "The structure's symmetry forbids piezoelectricity."], "on_the_method": {"known_error": "In our tests against measurements, in r²SCAN, electronic permittivities over 5, in transition metals' compounds, were typically 16% too high (12 crystals), and static ones under 20 in those compounds were 13% off (10, mostly measured at room temperature)."}}, "run_times": {"this_property": ["r²SCAN DFPT Γ-point phonons, permittivity and Born charges with their ground state (6 atoms, 384 k-points, further k-points of its own for the field's response): 56 s on 16 vCPUs (AMD EPYC)."]}}